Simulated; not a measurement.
{"formula": "La2CoGaO6", "space_group": "R-3", "property": "spin–orbit splittings at the band edges", "method": {"name": "r²SCAN with spin–orbit coupling", "program": "dft", "known_error": "In our tests on 11 semiconductors with no atom heavier than tellurium, r²SCAN's split-off energies were typically 5% under the measured ones (in Carrier and Wei, arXiv:cond-mat/0403409), while its gaps are usually too narrow, and its spin splittings have had only one test against measurement (Sakano et al., arXiv:1205.3005)."}, "notes": ["The bands, and so the gap, were made self-consistent with spin–orbit coupling, with no atom moved.", "The crystal has an inversion, which with time reversal keeps every level twofold, so no band's spins are split.", "Coordinates of k are in the reciprocal axes of the conventional cell.", "The remaining notes are on the crystal's structure and ground state.", "In a compound of low-spin Fe, Co or Ni without moments, the gap in r²SCAN+U can be too wide as well as too narrow."], "values": {"r²SCAN_gap_without_the_coupling_eV": 1.51, "r²SCAN_gap_with_the_coupling_eV": 1.5, "valence_top_at": "zone-boundary point k = (0, 0.5, 1)", "conduction_bottom_at": "zone-boundary point k = (0, 0.5, 1)", "valence_spin_splitting_meV": 0, "valence_spin_splitting_coefficient_α_eV_Å": 0, "conduction_spin_splitting_meV": 0, "conduction_spin_splitting_coefficient_α_eV_Å": 0}, "structure": {"cell": {"a": 5.466, "c": 13.174}, "sites": [["La", "6c", 0, 0, 0.2495], ["Co", "3a", 0, 0, 0], ["Ga", "3b", 0, 0, 0.5], ["O", "18f", 0.0041, 0.4488, 0.7493]], "relaxed_in": "r²SCAN+U (U = 2.3 eV on Co)", "starting_structure": "a calculated one from the Materials Project"}, "ground_state": {"method": "r²SCAN+U", "program": "dft", "energy_above_hull_meV_per_atom": 0, "magnetic_order": "none"}, "notes_on_the_results": {"notes": ["Without the coupling, neither edge is a threefold level that lies clear of the other bands, so no split-off energy is given.", "The remaining notes are on the crystal's structure and ground state.", "The crystal's relaxation began in space group P-1 with 40 atoms in the primitive cell, and ended within 0.03 Å of the higher symmetry of space group R-3."]}, "run_times": {"this_property": ["r²SCAN single point, 3 runs: from 13 s (10 atoms, 7×7×7 k-mesh) to 86 s (40 atoms, 112 k-points) on 16 vCPUs (Intel Xeon), summing to 2.0 min.", "r²SCAN single point with band energies (10 atoms, 108 k-points, bands at 261 k-points): 7 s on 16 vCPUs (AMD EPYC).", "r²SCAN single point with band energies (10 atoms, 108 k-points, bands at 21 k-points): 22 s on 4 vCPUs (Intel Xeon).", "r²SCAN+SOC single point with band energies (10 atoms, 108 k-points, with a search for the band edges over many further k-points): 37 s on 16 vCPUs (Intel Xeon).", "Together these used 46 vCPU-minutes."]}}